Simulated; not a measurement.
{"film": "Ru", "face": "Ru(0001)", "precursor": "Ru(acac)3", "co_reactants": ["CH3CH(CH3)OH"], "abbreviations": {"Hacac": "acetylacetone (enol), C5H8O2", "acac": "acetylacetonate, C5H7O2"}, "about": "A calculated cycle of thermal atomic layer deposition (ALD), in growth on one face of the film itself, so it says nothing of nucleation on another material. Its values are calculated, and use a measurement only where they say so. The precursor and the process may never have been tried, and volatility wasn't calculated. * marks an adsorbed species, (g) a gas and (s) a solid. Formulas show which atoms are joined, and no multiple bonds.", "caveat": "In rev-vdW-DF2's tests of this slab with Cl, CO and an adatom, a finer k-mesh than the energies' moved an energy of adsorption by up to 0.01 eV (0.5%), a wider cell (where the site was the same) by 0.01 eV (0.6%), and more held layers by 0.07 eV (3.3%), where the percentages are of those energies' mean size.", "series": ["Thermal ALD on Ru(0001) with CH3CH(CH3)OH, in which the metal's precursor changes", "Thermal ALD on Ru(0001) from Ru(acac)3, in which the co-reactant changes", "Thermal ALD from Ru(acac)3 and CH3CH(CH3)OH, in which the film or its face changes"], "conditions": "Ru(acac)3 at 10 Pa for 2 s, then CH3CH(CH3)OH at 100 Pa for 10 s, each followed by 5 s in vacuum.", "method": {"slab": "The slab was cut from the crystal at rev-vdW-DF2's lattice (a = 2.711, c = 4.276 Å), and is 6.4 Å thick, with its lowest 50% of atoms held.", "dft": "Plane-wave PAW DFT in our DFT code. Each adsorbed fragment and each step was calculated alone on a slab about 11 to 14 Å wide. Learned potentials proposed poses and paths, and rev-vdW-DF2 gave the structures and the adsorbates' harmonic vibrations. r²SCAN+rVV10, optB88-vdW and RPBE are single points on those. optB88-vdW is close kin to rev-vdW-DF2, so their agreement shows little. RPBE has no dispersion, and can leave a molecule unbound on those structures, which acts as a false barrier to its landing, so its kinetics means little for bulky precursors.", "network": "The steps were listed by rule: the loss of each ligand, the scissions of small fragments, chosen transfers of H and of ligands, and the ways to volatile products. A step outside that list may be faster. A metal complex or silane that any of our cycles doses is taken only in the pose in which it lands, even where a step makes it on the face. Some have a form that is lower by 0.2 to about 2 eV, so such a step can be far too slow. A larger ligand breaks down only by the one or two routes that a rough search with the learned potential PET-MAD found easiest, and takes H in one order. That choice matters: for one Ru precursor, adding other cycles' carbon fragments cut the growth 7 to 600 times, and the precursor's own deposition thousands of times.", "rates": "Harmonic transition-state theory, on the adsorbates' own modes less a saddle's lowest, with those under 50 cm⁻¹ raised to that, and ideal gases with their full entropy. There's no tunnelling, and equivalent paths count once. Diffusion and a molecule's landing in its adsorbed state are assumed to have no barrier. An atom joins or leaves a solid, with no barrier, as a bare adatom. On a flat face a lone one usually lies well above the solid, so the last ligand may leave more easily at a real step or island. A metal atom can also do so with one of the face's O, as at a kink, and in a further run with one halogen. Either can give etching, which may or may not be real. Where DFT's layers of a compound film's own elements, or of Al or Zn, gather into islands, atoms also pass straight between those and the solids, which can speed etching as well as growth, though a step's values are a lone adatom's. Other atoms first have to leave theirs.", "simulation": "Our own mean-field rate equations, with 15 sites a nm² and nothing fitted to measurements, ran from the clean face for up to 100 cycles. Residues can go on building up for thousands, so even a growth that isn't marked as still changing may later fall, or stop. By-products never return, one with a metal, Si or B but no C or H leaves no faster than its vapour pressure in that functional allows (where it isn't also a reactant, and the calculated solids and 100 Pa of O2 can make it up; RPBE's is often many powers of ten above the others', and can give false etching), and the face keeps its structure. In a cycle, residues stay on top and block the face, and a solid that their chemical potentials favour is only noted. The precursor was also run by itself, on the steps that all its cycles on this face share, and once more with its metal's carbides, nitrides, oxides and phosphides free to grow and one atomic layer of the film within reach. Any carbon of its own can also become graphite, with no barrier, in a third such run, and in no other. In those three its own O, and its N except on a nitride, are crowded as its other fragments are. No other solid has a surface of its own, so the model can miss the growth of an oxide that ends a real window. The cycles ended sooner only where they repeated exactly, or were very slow to integrate. Any others are marked as still changing if their deposit varied by over 5% plus 0.005 atoms a nm² in the last 30, unless they swing. A swing's mean can depend on the time steps. Bare foreign adatoms that are under 1e-20 a site name no solid, unless the face also holds islands of them, or bare carbon chains.", "crowding": "A fragment's binding weakens as in DFT's layers of it, or of one with the same two or more atoms other than H, and steeply beyond the densest, which a small cell can make too sharp for a large ligand. Any other, and NH3, is raised by the layer's spreading pressure times its van der Waals footprint, and if it's volatile by at most its binding. Any attraction in DFT's layers is left out, unless single atoms gather into islands. A gas with a calculated vapour pressure counts as volatile above 1e-4 Pa, a sharp switch that can itself start or stop the growth. Only this cycle's own layers lend their curves, so another cycle on this face may crowd the same fragment differently. A molecule that may lie on top of the layer takes almost no room, so one that evaporates slowly can pile up past a layer. A metal complex's saddle is raised as its reactants are, and any other by the mean of its two sides. There are no hydrogen bonds between unlike species, so NH3 and H2O are hindered too much. In 5678 of our rev-vdW-DF2 calculations of a fragment or a saddle in a layer of another, made after this rule was chosen, the mean rise was 0.52 eV, and 0.80 eV by this rule, whose mean error was 0.50 eV (77% of the rises' mean size). 40% of those layers were of O, CO, Cl or F, and 75% on pure metals. A full layer can jam, since a step's products need their whole size in it, which can give a false lack of growth. Growth can be very sensitive to those sizes: making one residue 7% smaller cut one cycle's a hundredfold, and giving fragments that differ only in H their own sizes, in place of one, moved some onsets by over 200 K, in several functionals alike. The model also assumes that H crowds only H, that bare metal atoms crowd only each other, that a co-reactant's own O, N, halogen, Si, B, Al or Zn species crowd only each other (but for O beside a halide or oxide precursor), and that all the rest crowd each other. In DFT's layers those groups do crowd each other. The assumption stands in for a real layer's defects and for reactions on top of it, so the groups' amounts can add up to more than a real face holds. One further run has a single group. Where a layer was calculated in two cells, and its lone fragment binds more strongly in the wider one than in the narrower, that gain is left out, as is any smaller repulsion."}, "checks_against_measurements": ["This model missed our pass mark against published processes (70% of each outcome right, and temperatures within 50 K, better than guessing their median and 75% in order). So did an earlier version, whose cases guided its changes. It ran at its own doses, on flat faces, and is fitted to no case, but wasn't built blind to any. Growth counted, self-limited or not, at any temperature that the paper tried, unless one foreign solid stayed favoured. The figures are rev-vdW-DF2's. Its new cases are too few for a pass. Of 6 processes that grew the metal, it grew it in 3, but all of those are just old cases with one more dose. In 6 that grew an oxide or a nitride, it grew no metal, but nothing else either. For 7 precursors, its temperatures of decomposition were a mean 219 K from the published ones (42% of the absolute temperature; +162 K with its sign), or 120 K (23%; +40 K) if their carbon can become graphite, against 85 K for guessing their median. Many of the published ones are only upper bounds, and one is disputed. On the old cases, which are no test of the changes, it grew the metal in 19 of the 24 that did (RPBE in 4, and rev-vdW-DF2 in 2 if every adsorbate crowds every other), and wrongly in 3 of the 11 that didn't. It was off by 78 K (16%; +58 K) in 18 lowest reported temperatures of growth, against 47 K for guessing, and by 267 K (50%; +255 K) in 8 of decomposition, or 126 K (24%; +37 K) with graphite, against 86 K. Temperatures outside 50 to 650 °C count as those ends, and without graphite 9 of the 15 precursors didn't decompose below 650 °C. Most of the processes that grew the metal burn the ligands of Ru, Rh or Ir, and none confirms the model's growth from a chloride, or of a silicide or an aluminide.", "Against the tabulated enthalpies of 26 whole reactions of 12 precursors (halides, carbonyls and RuO₄), for each molecule of precursor, the mean absolute error was 1.57 eV (47% of the mean size) in rev-vdW-DF2, 1.59 (47%) in r²SCAN+rVV10, 1.94 (57%) in optB88-vdW and 1.76 (52%) in RPBE. Every one was too far uphill in every method, so the methods' spread doesn't show this error. VASP repeated three of them in all but RPBE, and was a further 0.05 to 0.36 eV uphill (2% to 13% of the error). In rev-vdW-DF2, 93 differences between them of over 0.3 eV (5.1 on average) were 15% off, and 95% had the right sign. So rev-vdW-DF2 missed our pass mark (0.5 eV and 15%). For 3 that burn two precursors' ligands, the mean absolute error was 5.53 eV (8.9% of the mean size) in rev-vdW-DF2, 4.46 (7.1%) in r²SCAN+rVV10, 5.67 (9.1%) in optB88-vdW and 4.88 (7.8%) in RPBE. So rev-vdW-DF2 missed our pass mark (the same).", "Against 15 barriers of small molecules on Ru, Rh, Ir and NiAl, derived from measurements (three are those of functionals that match molecular beams, one of them RPBE), the mean absolute error was 0.41 eV (46% of the mean size) in rev-vdW-DF2, 0.50 (55%) in r²SCAN+rVV10, 0.35 (39%) in optB88-vdW and 0.16 (18%) in RPBE. On average rev-vdW-DF2 put the 7 from the gas 0.56 eV (77%) too low, the 5 splittings on the surface 0.29 eV (31%) too low and the 3 recombinations 0.28 eV (22%) too high. In rev-vdW-DF2, 29 differences between them of over 0.2 eV (0.87 on average) were 58% off, and 86% had the right sign. So rev-vdW-DF2 missed our pass mark (0.2 eV and 25%, with differences under 50% off and 85% right in sign). RPBE met it. Trends between faces are barely tested. No measured case had a halogen, a precursor or a large ligand, or was on Mo or a silicide.", "Against 9 binding energies of H, O and small molecules on Ru, Rh and Ir, derived from measurements, the mean absolute error was 0.33 eV (29% of the mean size) in rev-vdW-DF2, 0.49 (43%) in r²SCAN+rVV10, 0.33 (29%) in optB88-vdW and 0.29 (25%) in RPBE. In rev-vdW-DF2, all of them were too strong. RPBE's error is mostly that of NH₃ and two alkanes, which it binds too weakly or not at all. In rev-vdW-DF2, 7 differences between them of over 0.2 eV (0.61 on average) were 25% off, and 100% had the right sign. So rev-vdW-DF2 missed our pass mark (0.2 eV and 25%, with differences under 50% off and 85% right in sign). Trends between faces are barely tested. No measured case had a halogen, a precursor or a large ligand, or was on Mo or a compound."], "this_network": {"fragments": 71, "steps": {"with a saddle": 98, "with no saddle on their lowest proposed path": 3, "with an estimated top": 1}, "layers": 11}, "how_steps_are_given": "Each functional's list is the reaction energy and the barrier (electronic, in eV), and log10 of the rate constant per second at 200, 300 and 400 °C. All are for the bare face, and count from reactants that lie apart, so crowding changes them. A rate is the constant times each reactant's coverage, and a landing's is for one site at its dose's pressure. The bonds and the prefactor are rev-vdW-DF2's, and the prefactor goes with the electronic barrier at 300 °C. The lists of fastest steps rank only scissions, chosen transfers and desorption, and not additions or most other reverse steps, which may be faster.", "cycle": {"simulation": "rev-vdW-DF2's at 400 °C", "outcome": "no growth of Ru, with solid C favoured", "route": "A closed route for one unit of film, which doesn't run at any useful rate. It's pieced together from the commonest steps in any of that simulation's cycles, with a preference for taking up a co-reactant and for ordinary by-products.", "net": {"reaction": "Ru(acac)3(g) + 3/2 CH3CH(CH3)OH(g) → Ru(s) + 3/2 CH3C(CH3)O(g) + 6 C2H4(g) + 3 CO2(g)", "electronic energy, and free energy at 200, 300 and 400 °C with each gas at 1 bar, in eV": {"rev-vdW-DF2": [4.11, -2.57, -3.83, -5.07], "r²SCAN+rVV10": [5.04, -1.65, -2.9, -4.14], "optB88-vdW": [4.13, -2.55, -3.81, -5.05], "RPBE": [1.52, -5.16, -6.41, -7.66]}, "agreement": "The functionals agree on the sign at 300 °C, where they differ by up to 3.51 eV, or 83% of its mean size.", "by_other_methods": {"about": "Enthalpy at 298 K, partly from measurement. The gases and the solid's free atoms are in each method, in Gaussians, with rev-vdW-DF2's vibrations. The atoms condense by their elements' measured enthalpies of sublimation (CRC Handbook, 2000), and a compound forms from its elements in rev-vdW-DF2. It has no spin–orbit coupling, whose lowering of a heavy atom would put deposition further downhill. No rate or simulation uses it. Against the tabulated enthalpies of 12 reductions of gaseous halides and oxides by H₂, the mean absolute error was 0.46 eV (20% of the mean size) in ωB97M-V, 0.55 (23%) in ωB97M(2) and 0.35 (15%) in CCSD(T). So ωB97M-V missed our pass mark (0.5 eV and 15%). On the 26 reactions by which the slabs' methods were checked, the mean absolute error was 0.72 eV (21% of the mean size) in ωB97M-V, 0.85 (25%) in ωB97M(2) and 0.32 (9.4%) in CCSD(T). On the 3 that burn ligands, the mean absolute error was 1.68 eV (2.7% of the mean size) in ωB97M-V, 1.68 (2.7%) in ωB97M(2) and 0.32 (2.1%) in CCSD(T) (on the 1 that gave a value). No scored case had Rh or Ir.", "enthalpy_at_25_°C_eV": {"ωB97M-V": 3.01, "ωB97M(2)": 3.26}}}, "doses": [{"dose": "Ru(acac)3", "sum": "Ru(acac)3(g) + 3 CHC* → Ru(s) + 6 C2H4(g) + 3 CO2(g) + 3 C2*", "steps": [{"step": "Ru(acac)3(g) → Ru(acac)3*", "rev-vdW-DF2": [-3.3, 0.0, 3.6, 3.6, 3.5], "r²SCAN+rVV10": [-3.88, 0.0, 3.6, 3.6, 3.5], "optB88-vdW": [-3.23, 0.0, 3.6, 3.6, 3.5], "RPBE": [1.01, 1.01, -16.8, -15.0, -13.7]}, {"step": "Ru(acac)3* → Ru(CH3C(O)CHC(CH2)O)(acac)2* + H*", "rev-vdW-DF2": [-1.77, 0.24, 11.6, 11.9, 12.0], "r²SCAN+rVV10": [-2.25, 0.13, 12.8, 12.8, 12.8], "optB88-vdW": [-1.5, 0.34, 10.5, 10.9, 11.3], "RPBE": [-0.39, 0.28, 11.2, 11.5, 11.7], "bonds_at_the_saddle": "C–H 1.42 Å", "log10_prefactor": 14.0}, {"step": "Ru(CH3C(O)CHC(CH2)O)(acac)2* → Ru(acac)2* + CH3C(O)CHC(CH2)O*", "rev-vdW-DF2": [-0.54, 0.59, 7.0, 8.1, 8.9], "r²SCAN+rVV10": [-0.44, 0.82, 4.5, 6.1, 7.2], "optB88-vdW": [-0.43, 0.57, 7.3, 8.3, 9.1], "RPBE": [-0.67, 0.37, 9.4, 10.1, 10.6], "bonds_at_the_saddle": "Ru–O 2.77 Å", "log10_prefactor": 13.3}, {"step": "Ru(acac)2* → Ru(CH3C(O)CHC(CH2)O)(acac)* + H*", "rev-vdW-DF2": [-0.67, 0.23, 11.9, 12.1, 12.3], "r²SCAN+rVV10": [-0.81, 0.16, 12.7, 12.8, 12.9], "optB88-vdW": [-0.61, 0.32, 11.0, 11.3, 11.6], "RPBE": [-0.55, 0.34, 10.7, 11.1, 11.4], "bonds_at_the_saddle": "C–H 1.40 Å", "log10_prefactor": 14.1}, {"step": "Ru(CH3C(O)CHC(CH2)O)(acac)* → Ru(acac)* + CH3C(O)CHC(CH2)O*", "note": "Its top is the highest of several saddles.", "rev-vdW-DF2": [0.34, 1.27, 0.2, 2.5, 4.1], "r²SCAN+rVV10": [0.42, 1.4, -1.2, 1.3, 3.1], "optB88-vdW": [0.26, 1.33, -0.4, 2.0, 3.7], "RPBE": [-0.86, 1.04, 2.6, 4.5, 5.8], "bonds_at_the_saddle": "Ru–O 2.94 Å", "log10_prefactor": 13.6}, {"step": "Ru(acac)* → Ru(CH3C(O)CHC(CH2)O)* + H*", "rev-vdW-DF2": [-0.72, 0.23, 10.7, 10.9, 11.0], "r²SCAN+rVV10": [-0.91, 0.08, 12.4, 12.2, 12.1], "optB88-vdW": [-0.56, 0.43, 8.6, 9.2, 9.5], "RPBE": [0.11, 1.06, 1.9, 3.6, 4.8], "bonds_at_the_saddle": "C–H 1.39 Å", "log10_prefactor": 12.9}, {"step": "Ru(CH3C(O)CHC(CH2)O)* → Ru* + CH3C(O)CHC(CH2)O*", "rev-vdW-DF2": [-0.05, 0.51, 7.1, 8.0, 8.7], "r²SCAN+rVV10": [-0.1, 0.51, 7.1, 8.0, 8.7], "optB88-vdW": [0.04, 0.51, 7.1, 8.0, 8.7], "RPBE": [0.18, 0.55, 6.7, 7.7, 8.4], "bonds_at_the_saddle": "Ru–O 2.33 Å", "log10_prefactor": 12.5}, {"step": "CH3C(O)CHC(CH2)O* → CH2C(O)CHC(CH2)O* + H*", "times": "3", "rev-vdW-DF2": [-0.6, 0.17, 11.9, 12.1, 12.2], "r²SCAN+rVV10": [-0.65, 0.18, 11.8, 12.0, 12.1], "optB88-vdW": [-0.53, 0.25, 11.0, 11.3, 11.5], "RPBE": [-0.47, 0.27, 10.9, 11.2, 11.4], "bonds_at_the_saddle": "C–H 1.44 Å", "log10_prefactor": 13.5}, {"step": "CH2C(O)CHC(CH2)O* → CH2C(O)CHC(CH)O* + H*", "times": "3", "rev-vdW-DF2": [0.43, 0.96, 4.6, 6.2, 7.2], "r²SCAN+rVV10": [0.42, 0.98, 4.4, 6.0, 7.1], "optB88-vdW": [0.56, 1.09, 3.3, 5.0, 6.3], "RPBE": [0.59, 1.13, 2.9, 4.7, 6.0], "bonds_at_the_saddle": "C–H 1.65 Å", "log10_prefactor": 14.6}, {"step": "CH2C(O)CHC(CH)O* → CH2C(O)CHC(C)O* + H*", "times": "3", "rev-vdW-DF2": [-0.2, 0.45, 9.4, 10.1, 10.6], "r²SCAN+rVV10": [-0.29, 0.41, 9.9, 10.5, 10.9], "optB88-vdW": [-0.16, 0.5, 8.9, 9.7, 10.2], "RPBE": [-0.2, 0.45, 9.4, 10.1, 10.5], "bonds_at_the_saddle": "C–H 1.62 Å", "log10_prefactor": 14.0}, {"step": "CH2C(O)CHC(C)O* → CH2C(CH)O* + CCO*", "times": "3", "rev-vdW-DF2": [0.13, 0.92, 5.1, 6.7, 7.9], "r²SCAN+rVV10": [0.21, 1.06, 3.6, 5.5, 6.9], "optB88-vdW": [0.12, 0.91, 5.2, 6.8, 8.0], "RPBE": [-0.25, 0.66, 7.9, 9.1, 9.9], "bonds_at_the_saddle": "C–C 1.93 Å", "log10_prefactor": 14.9}, {"step": "CH2C(CH)O* → CH2C(C)O* + H*", "times": "3", "rev-vdW-DF2": [-0.27, 0.37, 10.2, 10.7, 11.1], "r²SCAN+rVV10": [-0.33, 0.36, 10.3, 10.8, 11.2], "optB88-vdW": [-0.23, 0.41, 9.7, 10.3, 10.8], "RPBE": [-0.22, 0.41, 9.7, 10.3, 10.8], "bonds_at_the_saddle": "C–H 1.61 Å", "log10_prefactor": 14.0}, {"step": "CH2C(C)O* → CCO* + CH2*", "times": "3", "rev-vdW-DF2": [-0.27, 0.54, 8.8, 9.7, 10.3], "r²SCAN+rVV10": [-0.24, 0.63, 7.9, 9.0, 9.7], "optB88-vdW": [-0.24, 0.61, 8.1, 9.1, 9.8], "RPBE": [-0.49, 0.41, 10.3, 10.9, 11.3], "bonds_at_the_saddle": "C–C 1.91 Å", "log10_prefactor": 14.5}, {"step": "CCO* → CO* + C*", "times": "6", "rev-vdW-DF2": [-0.63, 0.38, 9.0, 9.6, 10.0], "r²SCAN+rVV10": [-0.81, 0.31, 9.7, 10.2, 10.6], "optB88-vdW": [-0.62, 0.43, 8.4, 9.2, 9.7], "RPBE": [-0.59, 0.44, 8.4, 9.1, 9.6], "bonds_at_the_saddle": "C–C 1.76 Å", "log10_prefactor": 13.0}, {"step": "CO* → C* + O*", "times": "3", "rev-vdW-DF2": [-0.25, 2.03, -8.7, -5.1, -2.5], "r²SCAN+rVV10": [-0.44, 2.07, -9.1, -5.4, -2.8], "optB88-vdW": [-0.18, 2.13, -9.8, -5.9, -3.2], "RPBE": [0.21, 2.42, -12.9, -8.5, -5.4], "bonds_at_the_saddle": "C–O 1.77 Å", "log10_prefactor": 12.8}, {"step": "CO* + O* → CO2*", "times": "3", "rev-vdW-DF2": [1.39, 1.67, -4.9, -1.8, 0.4], "r²SCAN+rVV10": [1.45, 1.85, -6.7, -3.3, -0.9], "optB88-vdW": [1.46, 1.68, -5.0, -1.9, 0.3], "RPBE": [1.5, 1.68, -4.9, -1.8, 0.3], "bonds_at_the_saddle": "O–C 1.69 Å", "log10_prefactor": 12.9}, {"step": "CO2* → CO2(g)", "times": "3", "rev-vdW-DF2": [0.5, 0.5, 10.9, 11.8, 12.4], "r²SCAN+rVV10": [0.74, 0.74, 8.3, 9.7, 10.6], "optB88-vdW": [0.45, 0.45, 11.4, 12.2, 12.8], "RPBE": [-0.37, 0.0, 13.0, 13.1, 13.1], "log10_prefactor": 16.2}, {"step": "CH2* → CH* + H*", "times": "3", "rev-vdW-DF2": [-0.59, 0.07, 12.9, 12.9, 13.0], "r²SCAN+rVV10": [-0.65, 0.06, 13.0, 13.0, 13.0], "optB88-vdW": [-0.57, 0.08, 12.7, 12.8, 12.8], "RPBE": [-0.55, 0.07, 12.8, 12.9, 12.9], "bonds_at_the_saddle": "C–H 1.50 Å", "log10_prefactor": 13.5}, {"step": "CH* + C* → CHC*", "times": "3", "rev-vdW-DF2": [0.3, 1.35, -1.4, 1.1, 2.9], "r²SCAN+rVV10": [0.41, 1.48, -2.8, 0.0, 1.9], "optB88-vdW": [0.32, 1.36, -1.5, 1.1, 2.8], "RPBE": [0.26, 1.31, -0.9, 1.5, 3.2], "bonds_at_the_saddle": "C–C 2.12 Å", "log10_prefactor": 13.0}, {"step": "CHC* + H* → CH2C*", "times": "6", "rev-vdW-DF2": [0.1, 0.9, 3.8, 5.4, 6.6], "r²SCAN+rVV10": [0.18, 0.94, 3.3, 5.1, 6.3], "optB88-vdW": [-0.03, 0.91, 3.7, 5.4, 6.6], "RPBE": [-0.05, 0.89, 3.9, 5.6, 6.8], "bonds_at_the_saddle": "C–H 1.48 Å", "log10_prefactor": 13.4}, {"step": "CH2C* + H* → CH2CH*", "times": "6", "rev-vdW-DF2": [0.52, 0.62, 6.5, 7.7, 8.5], "r²SCAN+rVV10": [0.57, 0.66, 6.1, 7.3, 8.2], "optB88-vdW": [0.5, 0.62, 6.5, 7.7, 8.5], "RPBE": [0.49, 0.6, 6.7, 7.8, 8.6], "bonds_at_the_saddle": "C–H 1.52 Å", "log10_prefactor": 13.1}, {"step": "CH2CH* + H* → C2H4*", "times": "6", "rev-vdW-DF2": [0.31, 0.59, 6.7, 7.9, 8.7], "r²SCAN+rVV10": [0.35, 0.62, 6.4, 7.6, 8.4], "optB88-vdW": [0.27, 0.59, 6.7, 7.9, 8.7], "RPBE": [0.28, 0.58, 6.8, 8.0, 8.7], "bonds_at_the_saddle": "C–H 1.57 Å", "log10_prefactor": 13.1}, {"step": "C2H4* → C2H4(g)", "times": "6", "rev-vdW-DF2": [1.45, 1.45, 1.4, 4.1, 6.0], "r²SCAN+rVV10": [1.72, 1.72, -1.5, 1.7, 3.9], "optB88-vdW": [1.28, 1.28, 3.3, 5.6, 7.3], "RPBE": [0.53, 0.53, 11.2, 12.2, 12.9], "log10_prefactor": 16.9}, {"step": "2 C* → C2*", "times": "3", "rev-vdW-DF2": [0.74, 1.89, -6.7, -3.2, -0.8], "r²SCAN+rVV10": [0.87, 2.03, -8.3, -4.5, -1.8], "optB88-vdW": [0.73, 1.89, -6.8, -3.3, -0.8], "RPBE": [0.68, 1.84, -6.2, -2.8, -0.4], "bonds_at_the_saddle": "C–C 2.03 Å", "log10_prefactor": 13.4}, {"step": "Ru* → Ru(s)", "reaction_energy_eV": {"rev-vdW-DF2": -1.34, "r²SCAN+rVV10": -1.37, "optB88-vdW": -1.26, "RPBE": -1.24}}]}, {"dose": "CH3CH(CH3)OH", "sum": "3/2 CH3CH(CH3)OH(g) + 3 C2* → 3/2 CH3C(CH3)O(g) + 3 CHC*", "steps": [{"step": "CH3CH(CH3)OH(g) → CH3CH(CH3)OH*", "times": "3/2", "rev-vdW-DF2": [-0.91, 0.0, 5.0, 5.0, 4.9], "r²SCAN+rVV10": [-1.1, 0.0, 5.0, 5.0, 4.9], "optB88-vdW": [-0.97, 0.0, 5.0, 5.0, 4.9], "RPBE": [-0.02, 0.0, 1.2, 1.4, 1.5]}, {"step": "CH3CH(CH3)OH* → CH3CH(CH3)O* + H*", "times": "3/2", "rev-vdW-DF2": [-0.79, 0.7, 7.7, 8.6, 9.2], "r²SCAN+rVV10": [-0.89, 0.75, 7.1, 8.1, 8.8], "optB88-vdW": [-0.75, 0.75, 7.1, 8.1, 8.8], "RPBE": [-0.51, 0.87, 5.8, 7.1, 7.9], "bonds_at_the_saddle": "O–H 1.43 Å", "log10_prefactor": 14.7}, {"step": "CH3CH(CH3)O* → CH3C(CH3)O* + H*", "times": "3/2", "rev-vdW-DF2": [0.11, 0.77, 6.4, 7.6, 8.4], "r²SCAN+rVV10": [0.09, 0.79, 6.2, 7.4, 8.3], "optB88-vdW": [0.22, 0.86, 5.4, 6.8, 7.7], "RPBE": [0.39, 0.96, 4.4, 5.9, 7.0], "bonds_at_the_saddle": "C–H 1.60 Å", "log10_prefactor": 14.3}, {"step": "CH3C(CH3)O* → CH3C(CH3)O(g)", "times": "3/2", "rev-vdW-DF2": [1.09, 1.09, 7.0, 8.9, 10.3], "r²SCAN+rVV10": [1.31, 1.31, 4.6, 7.0, 8.6], "optB88-vdW": [1.08, 1.08, 7.1, 9.0, 10.3], "RPBE": [-0.22, 0.0, 13.0, 13.1, 13.1], "log10_prefactor": 18.5}, {"step": "C2* + H* → CHC*", "times": "3", "rev-vdW-DF2": [-0.48, 0.82, 4.7, 6.3, 7.4], "r²SCAN+rVV10": [-0.42, 0.89, 4.1, 5.7, 6.9], "optB88-vdW": [-0.52, 0.83, 4.7, 6.3, 7.3], "RPBE": [-0.55, 0.82, 4.8, 6.3, 7.4], "bonds_at_the_saddle": "C–H 1.60 Å", "log10_prefactor": 13.5}]}]}, "competing_reactions": {"fastest_steps_of_each_reactant_and_ligand": {"Ru(acac)3*": [{"step": "Ru(acac)3* → Ru(CH3C(O)CHC(CH2)O)(acac)2* + H*", "values": "as above"}, {"step": "Ru(acac)3* → Ru(acac)2* + acac*", "note": "Its top is the highest of several saddles.", "rev-vdW-DF2": [-1.77, 0.41, 8.1, 8.9, 9.5], "r²SCAN+rVV10": [-1.97, 0.45, 7.7, 8.6, 9.2], "optB88-vdW": [-1.48, 0.37, 8.5, 9.3, 9.8], "RPBE": [-0.64, 0.32, 9.1, 9.8, 10.2], "bonds_at_the_saddle": "Ru–O 2.08 Å", "log10_prefactor": 12.5}, {"step": "Ru(acac)3* + H* → Ru(acac)2* + Hacac*", "note": "Its top isn't a converged saddle, but is held where a learned potential's was.", "rev-vdW-DF2": [-1.18, 1.11, 1.6, 3.7, 5.1], "r²SCAN+rVV10": [-1.3, 1.11, 1.7, 3.7, 5.2], "optB88-vdW": [-0.93, 1.08, 1.9, 3.9, 5.3], "RPBE": [-0.16, 0.96, 3.2, 5.0, 6.3], "log10_prefactor": 13.4}, {"step": "Ru(acac)3* → Ru(acac)3(g)", "rev-vdW-DF2": [3.3, 3.3, -12.5, -6.3, -1.9], "r²SCAN+rVV10": [3.88, 3.88, -18.7, -11.4, -6.3], "optB88-vdW": [3.23, 3.23, -11.8, -5.7, -1.4], "RPBE": [-1.01, 0.0, 13.0, 13.1, 13.1], "log10_prefactor": 22.7}], "CH3CH(CH3)OH*": [{"step": "CH3CH(CH3)OH* → CH3CH(CH3)OH(g)", "rev-vdW-DF2": [0.91, 0.91, 7.3, 8.9, 9.9], "r²SCAN+rVV10": [1.1, 1.1, 5.3, 7.2, 8.5], "optB88-vdW": [0.97, 0.97, 6.7, 8.4, 9.5], "RPBE": [0.02, 0.02, 13.0, 13.1, 13.1], "log10_prefactor": 16.9}, {"step": "CH3CH(CH3)OH* → CH3CH(CH3)O* + H*", "values": "as above"}, {"step": "CH3CH(CH3)OH* → CH3CH(CH2)OH* + H*", "rev-vdW-DF2": [-0.24, 0.6, 7.2, 8.1, 8.7], "r²SCAN+rVV10": [-0.37, 0.57, 7.5, 8.3, 8.9], "optB88-vdW": [-0.09, 0.71, 6.0, 7.1, 7.9], "RPBE": [0.12, 0.86, 4.4, 5.7, 6.7], "bonds_at_the_saddle": "C–H 1.52 Å", "log10_prefactor": 13.3}], "acac*": [{"step": "acac* → CH3C(O)CHC(CH2)O* + H*", "rev-vdW-DF2": [-0.54, 0.24, 12.0, 12.2, 12.4], "r²SCAN+rVV10": [-0.72, 0.12, 13.0, 13.1, 13.1], "optB88-vdW": [-0.45, 0.34, 11.0, 11.4, 11.7], "RPBE": [-0.41, 0.34, 11.0, 11.4, 11.7], "bonds_at_the_saddle": "C–H 1.43 Å", "log10_prefactor": 14.4}]}, "the_precursor_alone": {"about": "One dose and purge of the precursor on the clean face at 400 °C, in rev-vdW-DF2's simulation.", "gases_given_off_less_taken_up_per_nm2": {"H2(g)": 8.9, "CO(g)": 5.1, "Ru(acac)3(g)": -0.85}, "left_on_each_nm2": {"C2*": 2.9, "C*": 1.8}, "one_of_its_routes": "Ru(acac)3(g) → Ru(s) + 6 CO(g) + 21/2 H2(g) + 3 C2* + 3 C*", "steps": [{"step": "Ru(acac)3(g) → Ru(acac)3*", "values": "as above"}, {"step": "Ru(acac)3* → Ru(CH3C(O)CHC(CH2)O)(acac)2* + H*", "values": "as above"}, {"step": "Ru(CH3C(O)CHC(CH2)O)(acac)2* → Ru(acac)2* + CH3C(O)CHC(CH2)O*", "values": "as above"}, {"step": "Ru(acac)2* → Ru(CH3C(O)CHC(CH2)O)(acac)* + H*", "values": "as above"}, {"step": "Ru(CH3C(O)CHC(CH2)O)(acac)* → Ru(acac)* + CH3C(O)CHC(CH2)O*", "values": "as above"}, {"step": "Ru(acac)* → Ru(CH3C(O)CHC(CH2)O)* + H*", "values": "as above"}, {"step": "Ru(CH3C(O)CHC(CH2)O)* → Ru* + CH3C(O)CHC(CH2)O*", "values": "as above"}, {"step": "CH3C(O)CHC(CH2)O* → CH2C(O)CHC(CH2)O* + H*", "times": "3", "values": "as above"}, {"step": "CH2C(O)CHC(CH2)O* → CH2C(O)CHC(CH)O* + H*", "times": "3", "values": "as above"}, {"step": "CH2C(O)CHC(CH)O* → CH2C(O)CHC(C)O* + H*", "times": "3", "values": "as above"}, {"step": "CH2C(O)CHC(C)O* → CH2C(CH)O* + CCO*", "times": "3", "values": "as above"}, {"step": "CH2C(CH)O* → CH2C(C)O* + H*", "times": "3", "values": "as above"}, {"step": "CH2C(C)O* → CCO* + CH2*", "times": "3", "values": "as above"}, {"step": "CCO* → CO* + C*", "times": "6", "values": "as above"}, {"step": "CO* → CO(g)", "times": "6", "rev-vdW-DF2": [2.03, 2.03, -5.3, -1.7, 0.8], "r²SCAN+rVV10": [2.22, 2.22, -7.3, -3.4, -0.6], "optB88-vdW": [1.99, 1.99, -4.8, -1.3, 1.1], "RPBE": [1.65, 1.65, -1.2, 1.7, 3.7], "log10_prefactor": 16.2}, {"step": "CH2* → CH* + H*", "times": "3", "values": "as above"}, {"step": "CH* + C* → CHC*", "times": "3", "values": "as above"}, {"step": "CHC* → C2* + H*", "times": "3", "rev-vdW-DF2": [0.48, 1.31, 0.7, 2.9, 4.5], "r²SCAN+rVV10": [0.42, 1.31, 0.7, 2.9, 4.5], "optB88-vdW": [0.52, 1.35, 0.3, 2.6, 4.2], "RPBE": [0.55, 1.37, 0.0, 2.4, 4.0], "bonds_at_the_saddle": "C–H 1.60 Å", "log10_prefactor": 14.4}, {"step": "2 H* → H2*, with no saddle by assumption", "times": "21/2", "note": "Many starts of H2* fell apart as they relaxed on the learned potential PET-MAD, so the simulation lets it split and rejoin with no saddle, beside any path that has one. DFT didn't test that.", "reaction_energy_eV": {"rev-vdW-DF2": 0.71, "r²SCAN+rVV10": 0.77, "optB88-vdW": 0.67, "RPBE": 0.66}}, {"step": "H2* → H2(g)", "times": "21/2", "rev-vdW-DF2": [0.52, 0.52, 9.1, 9.9, 10.5], "r²SCAN+rVV10": [0.69, 0.69, 7.3, 8.5, 9.3], "optB88-vdW": [0.44, 0.44, 9.9, 10.6, 11.1], "RPBE": [0.28, 0.28, 11.6, 12.0, 12.3], "log10_prefactor": 14.5}, {"step": "Ru* → Ru(s)", "values": "as above"}]}, "by_thermodynamics": {"about": "Each reactant's most favourable overall reaction by itself or with the film, whatever its rate, among the calculated solids and this network's gases, by rev-vdW-DF2's free energy at 300 °C.", "Ru(acac)3": {"reaction": "Ru(acac)3(g) → Ru(s) + 27/4 C(s) + 3 CO2(g) + 21/4 CH4(g)", "electronic energy, and free energy at 200, 300 and 400 °C with each gas at 1 bar, in eV": {"rev-vdW-DF2": [-4.47, -9.47, -10.4, -11.32], "r²SCAN+rVV10": [-4.12, -9.11, -10.05, -10.97], "optB88-vdW": [-4.3, -9.3, -10.24, -11.15], "RPBE": [-5.27, -10.27, -11.2, -12.12]}, "agreement": "The functionals agree on the sign at 300 °C, where they differ by up to 1.15 eV, or 11% of its mean size."}, "CH3CH(CH3)OH": {"reaction": "CH3CH(CH3)OH(g) → 1/2 C(s) + 1/2 CO2(g) + 2 CH4(g)", "electronic energy, and free energy at 200, 300 and 400 °C with each gas at 1 bar, in eV": {"rev-vdW-DF2": [-0.65, -1.7, -1.89, -2.07], "r²SCAN+rVV10": [-0.63, -1.68, -1.87, -2.05], "optB88-vdW": [-0.7, -1.75, -1.94, -2.12], "RPBE": [-0.94, -1.99, -2.18, -2.36]}, "agreement": "The functionals agree on the sign at 300 °C, where they differ by up to 0.31 eV, or 16% of its mean size."}}, "decomposition_in_the_gas": {"method": "Single points in Gaussian bases in our DFT code, on PBE0-D3(BJ) structures, for the single steps that a search with the learned potential OrbMol-v2 found likeliest. Saddles have transition-state theory's rates, and bonds that break without one a ceiling, from rejoining at every collision. The rates are for 10 Pa of the vapour in 100 Pa of N2, and are forward ones alone, so less is lost where the products rejoin. Surfaces, chains and routes of several steps aren't counted, and can be far faster. Against 5 measured rates of silanes' and aluminium alkyls' eliminations at high pressure, the rates were off by a mean factor of 18.1 in ωB97M-V, 19.8 in PBE0-D3(BJ) and 86.0 in r²SCAN-D4. As free-energy barriers, in ωB97M-V, 8 differences between them of over 0.2 eV (0.68 on average) were 29% off, and 100% had the right sign. So ωB97M-V missed our pass mark (tenfold, with differences under 50% off and 85% right in sign). No transition metal's rate was checked, nor the slowing at low pressure. These rates aren't in the simulation.", "Ru(acac)3": {"fastest_at_400_°C": "Ru(acac)3 → Ru(CH3C(O)CHCO)(acac)2 + CH3", "log10 of a ceiling on the calculated channels' forward rate per second at 200, 300 and 400 °C": {"ωB97M-V": [-11.2, -6.0, -2.2], "PBE0-D3(BJ)": [-10.8, -5.5, -1.7], "r²SCAN-D4": [-7.6, -3.1, 0.1], "ωB97M(2)": [-9.3, -4.5, -1.1]}}, "CH3CH(CH3)OH": {"fastest_at_400_°C": "CH3CH(CH3)OH → CH3CHCH2 + H2O", "log10 of the calculated channels' forward rate per second at 200, 300 and 400 °C": {"ωB97M-V": [-16.1, -10.9, -7.3], "PBE0-D3(BJ)": [-15.7, -10.5, -6.9], "r²SCAN-D4": [-14.0, -9.2, -5.6], "ωB97M(2)": [-16.6, -11.3, -7.6], "CCSD(T)": [-16.9, -11.6, -7.8]}}}}, "simulated_growth": {"about": "Simulated every 25 °C. Growth is the metal's atoms a nm² in the last cycle, and counts from 0.15. It's unlimited, as in chemical vapour deposition, if it's over 30 or if a dose of the precursor by itself still deposits over a quarter as much after 200 to 1,900 s of it, on the shared steps, which lack any traps or routes that this cycle's add. That deposit may then still be changing, by tenfold or more. What one reactant deposits otherwise is named at about that share, and etching is a net loss of the metal. Such rates assume an endless supply of gas. Self-limited growth needn't be saturated, since the cycle may clear the residues that stop a reactant by itself. A window is where growth is self-limited, the metal's share of the deposit is within 9 at.% of the film's, the precursor doesn't go on depositing with its residues, and no foreign solid is named. One is named only if it's favoured at the end of every dose (in unlimited growth, of the precursor's), among the elements and the incomplete set of compounds, nearly all binary, that were calculated. The face also has to hold over one atom a nm² of each of its foreign elements, even if only in whole ligands, so a solid may be favoured within a window too. Of several, the one that gains most for each of its atoms is named, though another may be more stable. All four functionals put every checked deposition from a halide, a carbonyl or RuO4 too far uphill, by about half of its enthalpy's mean size, so a lack of growth, or etching, may be false even where they agree.", "doubt": "The precursor's carbon has no sink in the model's main runs, so any that stays shuts the face, and limits the growth by assumption. A lack of deposition by the precursor alone, or a window's upper end, is therefore no sign that it's stable. In the other limit, if its carbon can also become graphite with no barrier, which may be too easy, the precursor alone first goes on depositing at 175 °C in rev-vdW-DF2. Only bare C atoms and chains become graphite, so any other fragments can jam the face, and delay that by over 100 K.", "rev-vdW-DF2": {"outcomes": {"50 to 650 °C": "no growth of Ru, with solid C favoured"}, "°C": [100, 150, 200, 250, 300, 350, 400], "Ru in a cycle": [0, 0, 0, 0, 0, 0, 0], "Ru from the precursor alone, with no sink for its carbon": [0, 0, 0, 0, 0, 0, 0], "Ru from the precursor alone, if its residues can form solids, and its carbon graphite, with no barrier": [0, 0.025, 0.96, 15, 150, 1100, 6000], "C left in broken ligands by its first dose": [9.2, 10, 16, 13, 11, 9.0, 7.7], "at_400_°C_where_the_cycles_give_no_growth": {"left_on_each_nm2": {"C2*": 5.6, "C*": 0.33, "CHC*": 0.061}}}, "r²SCAN+rVV10": {"outcomes": {"50 to 650 °C": "no growth of Ru, with solid C favoured"}, "°C": [100, 150, 200, 250, 300, 350, 400], "Ru in a cycle": [0, 0, 0, 0, 0, 0, 0], "Ru from the precursor alone, with no sink for its carbon": [0, 0.0057, 0, 0, 0, 0, 0], "Ru from the precursor alone, if its residues can form solids, and its carbon graphite, with no barrier": [0, 0.0072, 0.12, 2.3, 28, 240, 1400], "C left in broken ligands by its first dose": [9.2, 9.1, 10, 15, 12, 12, 11], "at_400_°C_where_the_cycles_give_no_growth": {"left_on_each_nm2": {"C2*": 5.9, "O*": 0.33, "C*": 0.14, "CHC*": 0.088}}}, "optB88-vdW": {"outcomes": {"50 to 650 °C": "no growth of Ru, with solid C favoured"}, "°C": [100, 150, 200, 250, 300, 350, 400], "Ru in a cycle": [0, 0, 0, 0, 0, 0, 0], "Ru from the precursor alone, with no sink for its carbon": [0, 0.013, 0, 0, 0, 0, 0], "Ru from the precursor alone, if its residues can form solids, and its carbon graphite, with no barrier": [0, 0.043, 1.3, 14, 160, 1000, 5100], "C left in broken ligands by its first dose": [9.1, 9.3, 13, 11, 9.2, 8.0, 7.0], "at_400_°C_where_the_cycles_give_no_growth": {"left_on_each_nm2": {"C2*": 4.9, "C*": 0.94, "O*": 0.081}, "most_limiting_step": "C2H2* → C2H2(g), in the dose and purge of CH3CH(CH3)OH. Its barrier on the bare face is 3.00 eV. Made ten times faster both ways, it raises the growth a few cycles later from 1.2e-05 to 2.8e-05, the most of 2 tried that pile up no residue. Over the last 20 of 200 more cycles the mean growth is 0.00018 with that haste, and 2.8e-08 without."}}, "RPBE": {"outcomes": {"50 to 625 °C": "no growth of Ru", "650 °C": "no growth of Ru, with solid C favoured"}, "°C": [100, 150, 200, 250, 300, 350, 400], "Ru in a cycle": [0, 0, 0, 0, 0, 0, 0], "Ru from the precursor alone, with no sink for its carbon": [0, 0, 0, 0, 0, 0, 0], "Ru from the precursor alone, if its residues can form solids, and its carbon graphite, with no barrier": [0, 0, 0, 0, 0, 0, 0], "C left in broken ligands by its first dose": [0, 0, 0, 0, 0, 0, 0], "at_400_°C_where_the_cycles_give_no_growth": {"left_on_each_nm2": {"C*": 0.054}}}, "rev-vdW-DF2, if every adsorbate crowds every other": {"50 to 650 °C": "no growth of Ru, with solid C favoured"}}, "one_simulated_cycle": {"about": "Cycle 100 of rev-vdW-DF2's simulation at 400 °C, on each nm². Only the largest amounts are given.", "doses": [{"dose": "Ru(acac)3", "gases_given_off_less_taken_up": {"H2(g)": 0.014}, "left_after_its_purge": {"C2*": 5.6, "C*": 0.33}}, {"dose": "CH3CH(CH3)OH", "gases_given_off_less_taken_up": {"CH3CH(CH3)OH(g)": -0.064, "H2(g)": 0.056, "CH3C(CH3)O(g)": 0.038, "CH3C(CH2)OH(g)": 0.024}, "left_after_its_purge": {"C2*": 5.6, "C*": 0.33, "CHC*": 0.061}}]}, "simulated_window_up_to_400_°C": {"rev-vdW-DF2": "none", "r²SCAN+rVV10": "none", "optB88-vdW": "none", "RPBE": "none", "agreement": "No functional has one.", "rev-vdW-DF2, if every adsorbate crowds every other": "none"}}